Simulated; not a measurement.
{"formula": "KSnCl2F", "space_group": "P2_1/m", "property": "refractive index and optical absorption", "method": {"name": "r²SCAN+rVV10 by independent particles, moved to HSE06's gap, without excitons, local fields, phonons or spin–orbit coupling", "program": "dft", "known_error": "In our tests on 54 crystals with direct gaps over 1.2 eV, it missed the refractive index measured below the gap by 3% on average, while Abbe numbers were about a quarter too high, and absorption near the edge was often only half the measured."}, "notes": ["Local fields would lower the index and the absorption most for light polarised perpendicular to its layers. In our tests on four layered semiconductors, that index less the one within the layers was 0.2 to 0.6 too high, so a large birefringence may be half the real one, and a small one many times too small or of the wrong sign.", "The onsets share the error of HSE06's gap. In our tests on 31 oxides and halides of Zn, Cd, Ga, In, Ge, Sn or Sb, HSE06's gap was nearly always narrower than the measured one, by 0.55 eV on average.", "Coordinates of k are in the reciprocal axes of the conventional cell.", "The remaining notes are on the crystal's structure and ground state.", "The gap of a halide in r²SCAN+rVV10 is typically 25 to 35% too narrow, by our tests."], "values": {"refractive_index_at_long_wavelengths": 1.92, "electronic_permittivity": 3.7, "refractive_index_at_589_nm": 1.99, "refractive_index_at_589_nm_by_polarisation": {"at 35° from c": 1.86, "at 18° from a": 2.0, "along b": 2.11}, "birefringence_at_long_wavelengths": 0.218, "birefringence_at_589_nm": 0.256, "abbe_number": 18, "onset_of_direct_absorption_at_1_per_μm_eV": 4.27, "onset_above_band_gap_eV": 0.31, "onset_of_direct_absorption_at_10_per_μm_eV": 4.62, "direct_absorption_at_589_nm_per_μm": 0, "efficiency_of_an_ideal_solar_cell_0.5_μm_thick_by_direct_absorption_percent": 0.0}, "structure": {"cell": {"a": 7.565, "b": 4.087, "c": 8.15, "beta": 107.07}, "sites": [["K", "2e", 0.1691, 0.25, 0.3736], ["Sn", "2e", 0.6425, 0.25, 0.1691], ["Cl", "2e", 0.1233, 0.25, 0.8745], ["Cl", "2e", 0.5326, 0.25, 0.6935], ["F", "2e", 0.8231, 0.25, 0.4114]], "relaxed_in": "r²SCAN+rVV10", "starting_structure": "a calculated one from the Alexandria database"}, "ground_state": {"method": "r²SCAN+rVV10", "program": "dft", "energy_above_hull_meV_per_atom": 0, "magnetic_order": "none"}, "notes_on_the_results": {"notes": ["Every transition is moved up by 0.54 eV, which makes the least direct gap 4.26 eV, as in HSE06. The band gap in HSE06 is 3.96 eV, and without phonons nothing is absorbed between the two.", "The transition across r²SCAN+rVV10's least direct gap, at a point near k = (0.49, 0, −0.4), is weak: its Kane energy 2|p|²/m is 0.26 eV, as a mean over polarisations. The first transition at that point whose mean Kane energy is 1 eV or more lies 0.19 eV higher.", "Some polarisation reaches 1 per μm at 4.26 eV, and at 4.37 eV all of them do, a spread of 0.12 eV. The first polarisation lies at 36° from c and the last along b, 90° apart.", "Up to 11 eV, the mean ε₂, smoothed by 0.1 eV, has peaks of 8.9 at 5.1 eV, 5.1 at 6.9 eV and 3.6 at 8.4 eV."]}, "run_times": {"this_property": ["HSE06 single point with band energies (10 atoms, 30 k-points, bands at 8 k-points): 11 s on 16 vCPUs (AMD EPYC).", "r²SCAN+rVV10 single point with independent-particle optics (10 atoms, 72 k-points, 36-point k-mesh for the optics, 89 bands, k·p interpolation between the k-points): 79 s on 4 vCPUs (Intel Xeon).", "r²SCAN+rVV10 single point with independent-particle optics (10 atoms, 72 k-points, 1 k-point for the optics, 23 empty bands): 46 s on 4 vCPUs (Intel Xeon).", "Together these used 11 vCPU-minutes."]}}